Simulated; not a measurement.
{"formula": "Fr2PuBr6", "space_group": "P-3m1", "property": "effective masses", "method": {"name": "r²SCAN+rVV10 without spin–orbit coupling or phonons, as the bare bands' conductivity masses, averaged over each edge's carriers at 300 K", "program": "The DFT code and BoltzTraP2 26.3.1"}, "notes": ["A carrier's mass is the harmonic mean over directions.", "The distance to the next band is the least at one k-point, among the states within 0.1 eV of the edge.", "The masses are averaged over magnetic domains.", "The moments are held in their order, which a real crystal may have lost at 300 K. Another order, even of nearly the same energy, can halve or double a heavy mass.", "Values are capped at 50 mₑ. A heavier mass is only rough, and the interpolation's noise can make it far too light.", "In reality an actinide's 5f bands are much changed by spin–orbit coupling and by correlation, which are left out, so the figures for any edge that is made of them are only a rough guide.", "The remaining notes are on the crystal's structure and ground state.", "Nearly all the compounds of Fr from which the hull is built are copies of like elements' compounds, so a missing competing phase is likelier than usual.", "A partly filled 5f shell has several states in r²SCAN, and a calculation can end in one that is up to 0.1 eV per atom above the lowest, with another gap and another ranking of the magnetic orders.", "r²SCAN puts the filled 5f levels of plutonium too high and the empty ones too low, so the real gap may be much wider than r²SCAN's, as it was by 1.5 to 2 eV in our tests of three dioxides.", "r²SCAN+rVV10 can choose the wrong magnetic order, or give one to a crystal that really has none."], "caution": "Some of these results are doubtful; see the notes after them.", "structure": {"cell": {"a": 7.758, "c": 6.415}, "sites": [["Fr", "2d", "1/3", "2/3", 0.2568], ["Pu", "1a", 0, 0, 0], ["Br", "6i", 0.1678, 0.8322, 0.7537]], "relaxed_in": "r²SCAN+rVV10", "starting_structure": "a guess, made by putting other elements into another crystal's structure, with its cell estimated from like compounds, by learned potentials and a fit to DFT's volumes"}, "values": {"electron_mass_mₑ": 22, "electron_masses_by_direction_mₑ": {"in the ab plane": "over 50", "along c": 8.1}, "electron_density_of_states_mass_mₑ": 11, "effective_density_of_conduction_states_at_300_K_per_cm3": 8.7e+20, "distance_to_the_next_conduction_band_of_its_spin_eV": 0.12, "hole_mass_mₑ": 5.3, "hole_masses_by_direction_mₑ": {"in the ab plane": "over 50", "along c": 1.8}, "hole_density_of_states_mass_mₑ": 7.8, "effective_density_of_valence_states_at_300_K_per_cm3": 5.5e+20, "distance_to_the_next_valence_band_of_its_spin_eV": 0.04}, "ground_state": {"method": "r²SCAN+rVV10", "program": "dft", "energy_above_hull_meV_per_atom": 6, "magnetic_order": "antiferromagnetic"}, "notes_on_the_results": {"notes": ["Electrons: 150 mₑ in the ab plane and 8.10 along c, with a harmonic mean of 22.0. Their density-of-states mass, with all bands and valleys, is 10.6 mₑ. At the edge's own wavevector, the next band of its spin lies 0.31 eV higher. Among the states within 0.1 eV of the edge, that vertical distance falls to about 0.12 eV.", "Holes: 130 mₑ in the ab plane and 1.81 along c, with a harmonic mean of 5.29. Their density-of-states mass, with all bands and valleys, is 7.84 mₑ. At the edge's own wavevector, the next band of its spin lies 0.42 eV lower. Among the states within 0.1 eV of the edge, that vertical distance falls to about 0.04 eV.", "HSE06 puts a band edge in another valley, so the masses may differ from these.", "The gap of these bands, 1.03 eV, is well under HSE06's, 2.17, so their edges may be other states than the real ones, or have other shapes.", "The magnetic cell is twice as large as the crystal's primitive cell. That folds the bands, so the next band can be the same one, brought from another wavevector.", "The remaining notes are on the crystal's structure and ground state.", "The crystal lies 6 meV per atom above another structure of this formula, one built by analogy with a form of Cs₂UBr₆, in space group Fm-3m.", "The ground state's moments on plutonium are the spins alone, without the orbital moments that spin–orbit coupling brings. The real moments on plutonium, and their order, may be quite different, or they may vanish."], "on_the_method": {"known_error": "We have no test on magnets or on bands as narrow as its electrons' and holes', whose masses depend strongly on the functional, and whose real carriers often hop as small polarons."}}, "run_times": {"this_property": ["r²SCAN+rVV10 single point with band energies, 6 runs (18 atoms, 72 k-points, spin-polarised): from 2.9 min (bands at 28 k-points) to 8.2 min (bands at 320 k-points) on 16 vCPUs (Intel Xeon), summing to 32 min.", "BoltzTraP2, band interpolation and Boltzmann transport (18 atoms, 20 bands, 454 irreducible k-points): 7 s on 4 vCPUs (AMD EPYC).", "Together these used 8.5 vCPU-hours."]}}